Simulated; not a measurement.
{"formula": "Al(SeO4)F", "space_group": "C2/c", "property": "band gap under pressure", "method": {"name": "r²SCAN, from cells of slightly less and more volume with the shape and atoms relaxed, at 0 K", "program": "dft", "known_error": "In our tests of r²SCAN on nine mostly stiff crystals without moments, the gap's dE/d ln V was on average 1.0 eV from the measured one and its dE/dP 7 meV per GPa, though a soft crystal's error per GPa can be many times that."}, "notes": ["The remaining notes are on the crystal's structure and ground state.", "The gap in r²SCAN is typically 20 to 30% too narrow, by our tests."], "caution": "The crystal's structure or ground state is in some doubt; see the notes after the results.", "values": {"gap_slope_with_pressure_meV_per_GPa": 58.5, "gap_slope_with_log_volume_eV": -4.51, "least_direct_gap_slope_with_log_volume_eV": -4.51, "hydrostatic_bulk_modulus_GPa": 77.2}, "structure": {"cell": {"a": 6.591, "b": 8.148, "c": 6.902, "beta": 115}, "sites": [["Al", "4a", 0, 0, 0], ["Se", "4e", 0, 0.3239, 0.25], ["O", "8f", 0.1017, 0.211, 0.1149], ["O", "8f", 0.1964, 0.4413, 0.4181], ["F", "4e", 0, 0.9329, 0.25]], "relaxed_in": "r²SCAN", "starting_structure": "a guess, made by putting other elements into another crystal's structure, and relaxing or resizing it with learned potentials"}, "ground_state": {"method": "r²SCAN", "program": "dft", "energy_above_hull_meV_per_atom": 0, "band_gap_eV": 4.43, "magnetic_order": "none"}, "notes_on_the_results": {"notes": ["With 2% less and more volume (steps of 0.02 in ln V), and the shape and atoms relaxed, the pressure changes by +1.59 and −1.50 GPa, which is a bulk modulus of 77.2 GPa. Each 1% of volume changes a by 0.56%, b by 0.22% and c by 0.32%, and the angles too.", "The r²SCAN gap changes by +87 meV when squeezed and by −93 meV when stretched, so dE/d ln V is −4.51 eV and dE/dP is 58.5 meV per GPa.", "The gap stays direct, so the least direct gap has nearly the same slope.", "The remaining notes are on the crystal's structure and ground state.", "The crystal's relaxation moved far from the starting structure.", "The crystal's relaxation began in space group P-1 with 14 atoms in the primitive cell, and ended within 0.03 Å of the higher symmetry of space group C2/c."]}, "run_times": {"this_property": ["r²SCAN relaxation in a fixed cell, 9 runs (14 atoms, 245 k-points): from 15 s (1 step) to 37 s (6 steps) on 16 vCPUs (AMD EPYC), summing to 4.0 min.", "r²SCAN single point with band energies, 3 runs (14 atoms, 72 k-points, bands at 90 k-points): 8 s each on 16 vCPUs (AMD EPYC), summing to 24 s.", "Together these used 70 vCPU-minutes."]}}